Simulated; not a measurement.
{"formula": "Ca2CrTaO6", "space_group": "C2/m", "property": "dielectric response", "method": {"name": "r²SCAN+U (U = 1 eV on Cr) finite displacements for the vibrations and the Born charges, by forces and Berry phases, and HSE06 perturbation theory for the electronic permittivity, at 0 K, in its magnetic order and averaged over that order's domains", "program": "dft", "known_error": "In our tests of this method on magnetic insulators in which HSE06 gave a value, most of them with a U, the electronic permittivity was typically 5% from the measured one (12 crystals, whose mean errors reached 10%), and the static one typically 7% (15, many measured at room temperature, whose mean errors reached 21%)."}, "notes": ["Perturbation theory here doesn't take r²SCAN with spin, so the electronic permittivity is HSE06's, on the same structure.", "The indices and the reflectance, at normal incidence, hold well below the gap and above the vibrations, and the polarisability is by Clausius and Mossotti's relation. A single permittivity is a mean over directions, and the single index and the reflectance follow from the mean electronic permittivity. The principal indices are listed lowest first, and the birefringence is their spread.", "Tensors have x along a and y in the plane of a and b, and a Born tensor is that of the atom at its site's listed position, with a row for each direction of the field. An element's sites are numbered in the structure's order.", "The listed frequencies are harmonic, at Γ and transverse, with each degenerate set given once. Stability away from Γ wasn't calculated.", "The values leave out spin–orbit coupling.", "The remaining notes are on the crystal's structure and ground state.", "In our tests on oxides, the gap in r²SCAN with a U missed measured ones by 0.5 eV on average, and was about as often too wide as too narrow.", "r²SCAN+U can choose the wrong magnetic order, or give one to a crystal that really has none."], "caution": "The crystal's structure or ground state is in some doubt; see the notes after the results.", "values": {"static_permittivity": 23.4, "electronic_permittivity": 4.39, "ionic_permittivity": 19.1, "refractive_index": 2.09, "principal_refractive_indices": [2.088, 2.092, 2.103], "birefringence": 0.015, "reflectance_below_the_gap": 0.125, "electronic_polarisability_Å3_per_formula_unit": 14.6, "static_permittivity_tensor": [[19.3, 0, 2.6], [0, 31.3, 0], [2.6, 0, 19.7]], "electronic_permittivity_tensor": [[4.38, 0, -0.01], [0, 4.36, 0], [-0.01, 0, 4.42]], "born_charges_e": [{"site": "Ca", "mean": 2.48, "tensor": [[2.44, 0, -0.15], [0, 2.48, 0], [-0.02, 0, 2.52]]}, {"site": "Cr", "mean": 3.79, "tensor": [[3.89, 0, 0.3], [0, 3.7, 0], [-0.29, 0, 3.78]]}, {"site": "Ta", "mean": 7.05, "tensor": [[6.95, 0, -0.55], [0, 6.89, 0], [0.71, 0, 7.3]]}, {"site": "O1", "mean": -2.65, "tensor": [[-3.86, 0, -1.0], [0, -1.58, 0], [-1.18, 0, -2.5]]}, {"site": "O2", "mean": -2.63, "tensor": [[-2.0, -0.69, 0.64], [-0.6, -3.1, 1.3], [0.49, 1.15, -2.78]]}], "infrared_active_frequencies_cm-1": [124, 188, 227, 253, 264, 282, 292, 292, 353, 375, 377, 392, 563, 578, 615], "permittivity_that_each_adds": [5.79, 1.46, 0.14, 0.42, 2.97, 0.85, 2.28, 0.57, 0.4, 0.54, 0.51, 1.13, 0.67, 0.8, 0.53], "other_optical_frequencies_cm-1": [97, 109, 202, 203, 226, 305, 428, 447, 469, 637, 652, 847], "highest_polar_longitudinal_frequency_cm-1": 807}, "structure": {"cell": {"a": 9.427, "b": 5.482, "c": 5.483, "beta": 125.36}, "sites": [["Ca", "4i", 0.2509, 0, 0.7659], ["Cr", "2a", 0, 0, 0], ["Ta", "2d", 0, 0.5, 0.5], ["O", "4i", 0.2507, 0, 0.3418], ["O", "8j", 0.0496, 0.2497, 0.7992]], "relaxed_in": "r²SCAN+U (U = 1 eV on Cr)", "starting_structure": "a calculated one from the Alexandria database"}, "ground_state": {"method": "r²SCAN+U", "program": "dft", "energy_above_hull_meV_per_atom": 15, "magnetic_order": "antiferromagnetic"}, "notes_on_the_results": {"notes": ["Of the 19.1 that the ions add to the mean permittivity, 5.79 comes from the vibration at 124 cm⁻¹ (kinetic energy 62% Ca and 33% O), 2.97 from that at 264 cm⁻¹ (53% O and 38% Ta) and 2.28 from that at 292 cm⁻¹ (45% O, 26% Ta and 21% Cr). The polar vibrations' mean frequency, weighted by what each adds and taken over inverse squares, is 188 cm⁻¹.", "The lowest optical vibration's kinetic energy is 100% O, and the highest one's 100% O.", "The structure's symmetry forbids piezoelectricity.", "For comparison, the crystal was relaxed again and calculated wholly in PBEsol, with a U of 2.8 eV on Cr. Its volume there is 1.1% smaller. Its gap on the k-mesh is then 2.36 eV. That gives a mean electronic permittivity of 5.28 and a static one of 24.9, with the lowest vibration at 101 cm⁻¹. That relaxation, and any run in PBEsol with phonons or Berry phases, count in this record's times, but not in its values.", "The remaining notes are on the crystal's structure and ground state.", "The crystal lies 15 meV per atom above another structure of this formula, one from the Materials Project in space group P2_1/c."]}, "run_times": {"this_property": ["r²SCAN+U finite-difference Γ-point phonons with their ground state (20 atoms, 64 k-points, spin-polarised): 5.8 min on 16 vCPUs (Intel Xeon).", "r²SCAN+U single point with Berry-phase polarisation, 31 runs (20 atoms, 144 k-points, spin-polarised): 15 to 50 s each on 16 vCPUs, summing to 18 min.", "HSE06 single point (20 atoms, 24 k-points, spin-polarised): 26 s on 16 vCPUs (AMD EPYC).", "HSE06 DFPT permittivity and Born charges with their ground state (20 atoms, 24 k-points, further k-points of its own for the field's response, spin-polarised): 9.8 min on 32 vCPUs (Intel Xeon).", "PBEsol+U single point (20 atoms, 36 k-points, spin-polarised): 14 s on 4 vCPUs (AMD EPYC).", "PBEsol+U single point (20 atoms, 180 k-points, spin-polarised): 25 s on 16 vCPUs (AMD EPYC).", "PBEsol+U relaxation (20 atoms, 36 k-points, spin-polarised, 5 steps): 11 s on 16 vCPUs (AMD EPYC).", "PBEsol+U single point with band energies, 2 runs (20 atoms, 180 k-points, spin-polarised): 28 s (bands at 52 k-points) and 37 s (bands at 155 k-points) on 16 vCPUs (AMD EPYC).", "PBEsol+U DFPT Γ-point phonons, permittivity and Born charges with their ground state (20 atoms, 64 k-points, further k-points of its own for the field's response, spin-polarised): 5.2 min on 16 vCPUs (Intel Xeon).", "Together these used 14 vCPU-hours."]}}